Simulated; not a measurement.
{"formula": "La2Cu4InSn3", "space_group": "P-4m2", "property": "Mössbauer parameters", "of": {"nucleus": "119Sn"}, "method": {"name": "r²SCAN", "program": "dft", "known_error": "In our tests its isomer shifts missed 27 measured ones by 0.12 mm/s on average, and its splittings were typically a quarter off, and too large for tin(II)."}, "notes": ["The parameters are for atoms at rest. Velocities are for the γ ray of 23.87 keV. The splitting has the sign of eQVzz, for the excited level's tabulated quadrupole moment Q of −132 mb (Stone, IAEA, INDC(NDS)-0833, 2021). A site's number counts its element's sites in the structure's order.", "The isomer shift is against CaSnO₃ or SnO₂, from the density at the nucleus by a straight line that is fitted to the measured shifts of 27 sites. How well it ranks similar crystals hasn't been tested.", "Spin–orbit coupling is left out, which can move the gradients at and beside In and Sn. In our tests it moved some heavy elements' by next to nothing, and Bi's in Bi₂Se₃ by over half."], "values": {"sites": {"Sn1": {"isomer_shift_mm_per_s": 1.78, "quadrupole_splitting_mm_per_s": 1.24, "Vzz_1e21_V_per_m2": -14.9, "asymmetry": 0, "Vzz_axis": "along c"}, "Sn2": {"isomer_shift_mm_per_s": 1.71, "quadrupole_splitting_mm_per_s": -0.23, "Vzz_1e21_V_per_m2": 2.8, "asymmetry": 0.07, "Vzz_axis": "along c (towards a neighbouring Cu)"}}, "mean_isomer_shift_mm_per_s": 1.73}, "structure": {"cell": {"a": 4.461, "c": 10.735}, "sites": [["La", "2g", 0, 0.5, 0.2388], ["Cu", "1a", 0, 0, 0], ["Cu", "1b", 0.5, 0.5, 0], ["Cu", "2g", 0, 0.5, 0.6358], ["In", "1c", 0.5, 0.5, 0.5], ["Sn", "1d", 0, 0, 0.5], ["Sn", "2g", 0, 0.5, 0.8735]], "relaxed_in": "r²SCAN", "starting_structure": "a calculated one from the Alexandria database"}, "ground_state": {"method": "r²SCAN", "program": "dft", "energy_above_hull_meV_per_atom": 0, "magnetic_order": "none"}, "notes_on_the_results": {"notes": ["By Löwdin's projections, Sn1's valence shell holds 1.38 s and 3.00 p electrons, of which the p orbital along the axis of Vzz holds 1.16 electrons, and the two across it 0.92 each on average; Sn2's valence shell holds 1.43 s and 3.31 p electrons, of which the p orbital along the axis of Vzz holds 1.09 electrons, and the two across it 1.11 each on average. These counts move charge from anions to cations, so they compare only between sites with like neighbours, and to about 0.03 electron. In our tests such counts followed large changes of a gradient, but not always those of about 10%. In a few test crystals an s electron was worth about +3.6 mm/s of shift, and a p electron −0.4."]}, "run_times": {"this_property": ["r²SCAN single point with electric field gradients (10 atoms, 1,960 k-points): 38 s on 16 vCPUs (AMD EPYC).", "r²SCAN single point with electric field gradients (10 atoms, 864 k-points): 65 s on 4 vCPUs (AMD EPYC).", "r²SCAN single point (10 atoms, 384 k-points): 45 s on 4 vCPUs (AMD EPYC).", "Together these used 17 vCPU-minutes."]}}